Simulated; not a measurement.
{"material": "Fd-3m YPt₂(111) on Pmmn Cu₃Sn(100)", "family": "joints between two conductors", "design": {"substrate": "Cu3Sn", "film": "YPt2", "fit": 1}, "method": "One abrupt interface between two stoichiometric slabs in vacuum, at 0 K, with the film strained to the substrate. Indices are on the axes of each space group's standard setting. Each crystal was relaxed beforehand in r²SCAN+rVV10 in VASP. The learned potential PET-MAD ranked its faces and endings, and with D3 chose the arrangement, and but for magnetic metals and some other magnets set the film's thinning and inner displacements and each slab's far face, which DFT holds as they are. r²SCAN+rVV10 in our DFT code (PAW, 480 eV, dipole correction) relaxed up to 6 Å on each side of the interface, and the same atoms of each slab alone, for up to three pairs of endings. The values are those of the pair with the highest work of separation less the cost of its two cuts, which is the potential's less what the bare slabs gain in DFT.", "check_against_measurements": {"summary": "The works were compared with published values for 30 pairs. The 6 pairs of solid elements, whose values rest on estimated surface energies, were 0.27 J/m² off (root mean square), but the 24 of a metal on a carbide, nitride or boride, mostly measured as liquid drops and then raised by 28% (the median by which the solid metals' calculated surface energies exceed their liquids' measured surface tensions), were 1.3 J/m² too high on average, and their differences hardly beat predicting none (1.15 against 1.26 J/m²). The work functions of 41 faces, nearly all of elements, were 0.31 eV off, and 0.11 eV too low on average. Works between other compounds, and the distance, are unchecked. About a fifth of the library was added after this comparison: most of its magnets, ordered alloys and semimetals, every crystal of over 24 atoms, and those with Pr, Nd or a noble gas.", "properties": {"work of separation": {"bar": "missed, with an error in a change of 1.18 J/m², against a bar of 0.45 and 1.44 for predicting no change", "least_change_taken_as_resolved": "1.45 J/m²"}, "contact potential": {"bar": "missed, with an error in a change of 0.41 eV, against a bar of 0.30 and 0.82 for predicting no change", "least_change_taken_as_resolved": "0.45 eV"}}}, "warnings": ["Nothing tests how far the two crystals would react in time, or whether this interface could be grown. Other faces, endings or oxygen contents can give very different values."], "substrate": {"formula": "Cu3Sn", "space_group": "Pmmn", "lattice_lengths_A": [4.282, 5.459, 4.757], "face": "(100)", "cells_in_the_ending": 1, "outer_planes_before_relaxing": "Cu₃Sn, Cu₃Sn at 2.1 Å", "on_the_relaxed_bare_face": "each element's outermost atom lies at a depth of 0.0 Å for Sn and 0.3 Å for Cu", "bare_work_function_eV": 4.75}, "film": {"formula": "YPt2", "space_group": "Fd-3m", "lattice_lengths_A": [7.633, 7.633, 7.633], "face": "(111)", "cells_in_the_ending": 1, "outer_planes_before_relaxing": "Y, Pt at 0.6 Å, Y at 1.1 Å, Pt₃ at 2.8 Å", "on_the_relaxed_bare_face": "each element's outermost atom lies at a depth of 0.0 Å for Y and 0.4 Å for Pt", "note": "The lattice lengths are the unstrained crystal's, and the bare levels the strained film's.", "bare_work_function_eV": 3.75}, "fit": "2 cells of YPt₂(111) on 2 of Cu₃Sn(100), with [10-1] along [010], in 51.9 Å² and 84 atoms; the film is strained by +1.8% and +1.2% in the plane and −0.8% along its normal", "values": {"work_of_separation_J_per_m2": 2.91, "shortest_distance_across_A": 2.64, "contact_potential_eV": -1.0}, "standard_errors": {"contact_potential_eV": 0.58}, "definitions": {"work_of_separation_J_per_m2": "The energy to part the interface into two relaxed slabs, with the film still strained.", "shortest_distance_across_A": "The shortest distance between an atom of the substrate and one of the film.", "contact_potential_eV": "The film's work function less the substrate's, on the bare faces that join.", "standard_errors": "Rough allowances for tied endings, a field in a slab, charge in r²SCAN's bands or a semimetal's gap on the k-mesh. They aren't statistical, and leave out the method's own error."}, "search": ["the learned potential PET-MAD, with D3's dispersion, relaxed 48 placings of 3 pairs of endings, and has a work of separation of 3.02 J/m² for this one", "Cu₃Sn ends, before relaxing and in one cell of its face, in Cu₃Sn, Cu₃Sn at 2.1 Å", "YPt₂ ends, before relaxing and in one cell of its face, in Y, Pt at 0.6 Å, Y at 1.1 Å, Pt₃ at 2.8 Å"], "other_endings": ["in the same DFT with YPt₂ ending in Pt₃, Y at 1.7 Å, Pt at 2.2 Å, Y at 2.8 Å, which ranks 0.00 J/m² behind: contact potential +0.16 eV and work of separation 2.91 J/m², with a bare work function of 4.92 eV for YPt₂ and Pt–Cu nearest across (its joined cell's furthest atom, of Y, moved 0.35 Å)", "in the same DFT with YPt₂ ending in Y, Pt₃ at 1.7 Å, which ranks 1.19 J/m² behind: contact potential −2.08 eV and work of separation 1.80 J/m², with a bare work function of 2.67 eV for YPt₂ and Y–Cu nearest across (its joined cell's furthest atom, of Cu, moved 0.67 Å)", "another pair of endings ties with the first, in this ranking or in the potential's alone, so its values could have come first"], "bonding": "shortest distance across 2.64 Å (Pt–Cu, the film's atom first); contacts within 1.17 times their covalent radii and 0.7 Å of both atoms' shortest: Pt–Cu 7.7 per nm² at 2.64–2.65 Å, Pt–Sn 3.9 per nm² at 2.70 Å, Y–Cu 15.4 per nm² at 2.74–3.22 Å, Y–Sn 7.7 per nm² at 3.24–3.33 Å", "structure": {"cell_A": [[0.0, 5.459, 0.0], [-9.513, 0.0, 0.0], [0.0, 0.0, 38.4]], "symbols": "Cu Cu Cu Sn Cu Cu Cu Sn Cu Cu Cu Sn Cu Cu Cu Sn Cu Cu Cu Sn Cu Cu Cu Sn Cu Cu Cu Sn Cu Cu Cu Sn Cu Cu Cu Sn Cu Cu Cu Sn Cu Cu Cu Sn Cu Cu Cu Sn Pt Pt Pt Y Pt Y Pt Pt Pt Y Pt Y Pt Pt Pt Y Pt Y Pt Pt Pt Y Pt Y Pt Pt Pt Y Pt Y Pt Pt Pt Y Pt Y", "substrate_atoms": 48, "positions_from_the_learned_potential_A": [[-0.94, 0.0, 7.46], [-3.13, 1.41, 7.45], [-3.13, 4.05, 7.46], [-0.77, 2.73, 7.12], [-3.89, 2.73, 9.52], [-1.6, 1.42, 9.51], [-1.6, 4.04, 9.51], [-3.98, 0.0, 9.52], [-0.96, 5.46, 11.62], [-3.12, 1.39, 11.64], [-3.12, 4.07, 11.64], [-0.75, 2.73, 11.68], [-3.88, 2.81, 13.8], [-1.63, 1.38, 13.82], [-1.64, 4.06, 13.81], [-3.96, 0.02, 13.71], [-0.77, 5.38, 15.75], [-3.33, 1.53, 15.81], [-3.12, 4.25, 16.04], [-0.87, 2.69, 16.09], [-3.89, 2.56, 18.27], [-1.96, 0.84, 17.57], [-1.69, 3.91, 18.35], [-4.25, 5.38, 18.26], [-5.69, 0.0, 7.46], [-7.88, 1.41, 7.45], [-7.89, 4.05, 7.46], [-5.52, 2.73, 7.12], [-8.65, 2.73, 9.52], [-6.36, 1.42, 9.51], [-6.36, 4.04, 9.51], [-8.73, 0.0, 9.52], [-5.71, 5.46, 11.62], [-7.87, 1.39, 11.64], [-7.87, 4.07, 11.64], [-5.51, 2.73, 11.68], [-8.64, 2.66, 13.79], [-6.4, 1.41, 13.82], [-6.39, 4.08, 13.82], [-8.71, 5.44, 13.71], [-5.52, 0.08, 15.75], [-7.88, 1.22, 16.04], [-8.08, 3.92, 15.81], [-5.62, 2.78, 16.1], [-8.64, 2.91, 18.26], [-6.45, 1.56, 18.37], [-6.72, 4.65, 17.56], [-9.01, 0.09, 18.26], [-4.09, 2.77, 31.28], [-4.09, 5.44, 31.28], [-1.77, 4.11, 31.28], [-1.73, 1.38, 30.22], [-4.91, 1.37, 29.19], [-3.32, 4.1, 28.75], [-5.71, 0.01, 27.05], [-5.71, 2.74, 27.05], [-3.33, 1.38, 27.05], [-3.32, 4.1, 25.4], [-1.75, 1.35, 24.89], [-4.91, 1.38, 24.45], [-2.53, 0.02, 22.66], [-2.53, 2.77, 22.74], [-4.89, 4.13, 22.73], [-4.91, 1.35, 21.22], [-3.35, 4.01, 20.44], [-1.73, 1.46, 20.21], [-8.85, 0.04, 31.28], [-8.85, 2.71, 31.28], [-6.53, 1.38, 31.28], [-6.49, 4.11, 30.22], [-0.15, 4.1, 29.19], [-8.08, 1.37, 28.75], [-0.95, 2.74, 27.05], [-0.95, 0.01, 27.05], [-8.09, 4.11, 27.05], [-8.08, 1.37, 25.4], [-6.51, 4.13, 24.88], [-0.16, 4.11, 24.45], [-7.23, 2.67, 22.74], [-7.33, 5.42, 22.66], [-0.13, 1.4, 22.73], [-0.14, 4.12, 21.22], [-8.11, 1.47, 20.44], [-6.48, 4.01, 20.2]], "relaxed_positions_A": [[-0.94, 0.0, 7.46], [-3.13, 1.41, 7.45], [-3.13, 4.05, 7.46], [-0.77, 2.73, 7.12], [-3.89, 2.73, 9.52], [-1.6, 1.42, 9.51], [-1.6, 4.04, 9.51], [-3.98, 0.0, 9.52], [-0.96, 5.46, 11.62], [-3.12, 1.39, 11.64], [-3.12, 4.07, 11.64], [-0.75, 2.73, 11.68], [-3.89, 2.79, 13.8], [-1.64, 1.37, 13.85], [-1.65, 4.03, 13.83], [-3.96, 0.01, 13.73], [-0.74, 5.37, 15.79], [-3.32, 1.55, 15.84], [-3.11, 4.27, 16.07], [-0.87, 2.68, 16.14], [-3.85, 2.58, 18.31], [-1.96, 0.8, 17.6], [-1.66, 3.89, 18.43], [-4.25, 5.38, 18.32], [-5.69, 0.0, 7.46], [-7.88, 1.41, 7.45], [-7.89, 4.05, 7.46], [-5.52, 2.73, 7.12], [-8.65, 2.73, 9.52], [-6.36, 1.42, 9.51], [-6.36, 4.04, 9.51], [-8.73, 0.0, 9.52], [-5.71, 5.46, 11.62], [-7.87, 1.39, 11.64], [-7.87, 4.07, 11.64], [-5.51, 2.73, 11.68], [-8.65, 2.68, 13.8], [-6.41, 1.43, 13.83], [-6.39, 4.1, 13.85], [-8.72, 5.45, 13.73], [-5.49, 0.1, 15.79], [-7.87, 1.19, 16.07], [-8.07, 3.91, 15.84], [-5.63, 2.78, 16.14], [-8.61, 2.89, 18.31], [-6.42, 1.57, 18.43], [-6.72, 4.66, 17.6], [-9.0, 0.09, 18.32], [-4.09, 2.77, 31.31], [-4.09, 5.44, 31.31], [-1.77, 4.1, 31.31], [-1.73, 1.37, 30.25], [-4.91, 1.37, 29.22], [-3.32, 4.1, 28.78], [-5.7, 0.01, 27.08], [-5.71, 2.74, 27.08], [-3.33, 1.37, 27.08], [-3.32, 4.1, 25.43], [-1.75, 1.36, 24.93], [-4.92, 1.37, 24.48], [-2.52, 0.0, 22.71], [-2.53, 2.75, 22.76], [-4.89, 4.13, 22.76], [-4.89, 1.37, 21.26], [-3.33, 4.02, 20.47], [-1.72, 1.44, 20.25], [-8.85, 0.04, 31.31], [-8.84, 2.71, 31.31], [-6.52, 1.37, 31.31], [-6.48, 4.1, 30.25], [-0.15, 4.1, 29.22], [-8.08, 1.37, 28.78], [-0.95, 2.74, 27.08], [-0.95, 0.01, 27.08], [-8.08, 4.1, 27.08], [-8.08, 1.37, 25.43], [-6.5, 4.12, 24.93], [-0.16, 4.1, 24.48], [-7.25, 2.69, 22.77], [-7.31, 5.45, 22.71], [-0.13, 1.38, 22.76], [-0.14, 4.1, 21.26], [-8.09, 1.46, 20.47], [-6.47, 4.03, 20.25]], "largest_force_eV_per_A": 0.035}, "run_times": ["structure search with the learned potential PET-MAD and D3 (84 atoms): 193 s on 16 vCPUs (AMD EPYC).", "r²SCAN+rVV10 relaxation of a slab in our DFT code, 7 runs (36 to 84 atoms): 50 to 285 s each on 16 vCPUs (AMD EPYC, Intel Xeon).", "r²SCAN+rVV10 single point of a slab in our DFT code, 7 runs (36 to 84 atoms): 30 to 285 s each on 16 vCPUs (AMD EPYC, Intel Xeon)."]}